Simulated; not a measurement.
{"formula": "RbHfSe2F", "space_group": "P2_1/m", "property": "electric field gradients and quadrupole couplings", "method": {"name": "r²SCAN+rVV10", "program": "dft", "known_error": "In our tests on 74 crystals, 83 quadrupole couplings of various elements lay typically 10% from the measured ones, and within 25% four times in five, though small ones can be far off."}, "notes": ["The gradients are for atoms at rest. Vzz is the tensor's principal value of largest size. A coupling is the size of eQVzz/h, for the isotope's tabulated quadrupole moment Q (Stone, IAEA, INDC(NDS)-0833, 2021). A site's number counts its element's sites in the structure's order.", "Spin–orbit coupling is left out, which can move the gradients at and beside Hf. In our tests it moved some heavy elements' by next to nothing, and Bi's in Bi₂Se₃ by over half.", "The remaining notes are on the crystal's structure and ground state.", "The gap in r²SCAN+rVV10 is typically 20 to 30% too narrow, by our tests."], "caution": "Some of these results are doubtful; see the notes after them.", "values": {"sites": {"Rb": {"Vzz_1e21_V_per_m2": -2.74, "asymmetry": 0.15, "Vzz_axis": "at 46° to its shortest bond (to F)", "isotope": "87Rb", "quadrupole_coupling_size_MHz": 8.83, "highest_NQR_line_MHz": 4.43}, "Hf": {"Vzz_1e21_V_per_m2": -15.4, "asymmetry": 0.01, "isotope": "177Hf", "quadrupole_coupling_size_MHz": 1255, "highest_NQR_line_MHz": 269}, "Se1": {"Vzz_1e21_V_per_m2": -4.89, "asymmetry": 0.49}, "Se2": {"Vzz_1e21_V_per_m2": -3.28, "asymmetry": 0.83}, "F": {"Vzz_1e21_V_per_m2": 3.81, "asymmetry": 0.08}}}, "structure": {"cell": {"a": 7.849, "b": 3.86, "c": 9.106, "beta": 108.24}, "sites": [["Rb", "2e", 0.1877, 0.25, 0.3012], ["Hf", "2e", 0.3304, 0.25, 0.8232], ["Se", "2e", 0.6494, 0.25, 0.3655], ["Se", "2e", 0.6909, 0.25, 0.9706], ["F", "2e", 0.066, 0.25, 0.7553]], "relaxed_in": "r²SCAN+rVV10", "starting_structure": "a guess, made by putting other elements into a known structure and scaling its cell"}, "ground_state": {"method": "r²SCAN+rVV10", "program": "dft", "energy_above_hull_meV_per_atom": 0, "magnetic_order": "none"}, "notes_on_the_results": {"notes": ["Where the asymmetry is near 1, Vzz's sign and axis say little."]}, "run_times": {"this_property": ["r²SCAN+rVV10 single point with electric field gradients (10 atoms, 144 k-points): 56 s on 4 vCPUs (Intel Xeon)."]}}